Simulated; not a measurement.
{"fragment": "CCF3", "formula": "C2F3", "face": "Ir(111)", "about": "Part of a network of reactions for the thermal atomic layer deposition of Ir on itself. The slab was cut from the crystal at rev-vdW-DF2's lattice (a = 3.859 Å), and is 11.1 Å thick, with its lowest 67% of atoms held. In rev-vdW-DF2's tests of this slab with Cl, CO and an adatom, a finer k-mesh than the energies' moved an energy of adsorption by up to 0.02 eV (1.0%), a wider cell (where the site was the same) by 0.05 eV (2.3%), and more held layers by 0.06 eV (2.9%), where the percentages are of those energies' mean size.", "method": "Plane-wave PAW DFT. rev-vdW-DF2 made the structures and vibrations, from starts that learned potentials proposed, and r²SCAN+rVV10, optB88-vdW and RPBE are single points on those structures. optB88-vdW is close kin to rev-vdW-DF2, so their agreement shows little, and RPBE has no dispersion, so it binds large fragments too weakly. A star marks what is adsorbed. Each fragment is alone in its cell on a clean face, where a film that grows is crowded and rough. Energies are electronic, with no zero-point energy unless they say so. The slab is Ir96, with its lowest 64 atoms held, in a cell of 1.03 nm² by 27.5 Å, with a dipole correction. Its k-mesh is 2×2 shifted for structures and 3×3 shifted for energies, which are extrapolated from a Gaussian smearing of 0.2 eV. Each energy had a search for lower electronic states. rev-vdW-DF2's also tested for a magnet, and the other methods have spin only where it found one. Free molecules and solids were relaxed in rev-vdW-DF2 too, in cells and meshes of their own, and each method has one cutoff for them and the slab. Atoms count as bonded within 1.22 times the sum of their covalent radii plus 0.1 Å, and hollows of different stacking aren't told apart. Wavenumbers are with the slab held still, so by the reduced mass the stretch of a bond to one of its atoms is too low, by up to about half where that atom is much the lighter.", "search": "The learned potential PET-MAD relaxed 112 starts, which were made by docking it at random sites. It then tried 96 changes to the lowest. Another learned potential relaxed 144 more starts. DFT relaxed 3 of the proposed structures.", "known_errors": ["Against 9 binding energies of H, O and small molecules on Ru, Rh and Ir, derived from measurements, the mean absolute error was 0.33 eV (29% of the mean size) in rev-vdW-DF2, 0.49 (43%) in r²SCAN+rVV10, 0.33 (29%) in optB88-vdW and 0.29 (25%) in RPBE. In rev-vdW-DF2, all of them were too strong. RPBE's error is mostly that of NH₃ and two alkanes, which it binds too weakly or not at all. In rev-vdW-DF2, 7 differences between them of over 0.2 eV (0.61 on average) were 25% off, and 100% had the right sign. So rev-vdW-DF2 missed our pass mark (0.2 eV and 25%, with differences under 50% off and 85% right in sign). Trends between faces are barely tested. No measured case had a halogen, a precursor or a large ligand, or was on Mo or a compound.", "A random 75 early fragments were searched again, about three times as hard and from another seed. In rev-vdW-DF2 that found a state over 0.1 eV lower (3% of a mean formation energy) in 6 of them, by at most 0.8 eV. The larger ones among them had had about 50 to 65 starts on PET-MAD, where later ones have 112."], "first_starts_that_became_something_else_on_PET-MAD": {"CCF* + 2 F*": 1, "CF2CF*": 1}, "formation_energy_eV": {"reaction": "2 CH4(g) + 3 HF(g) → CCF3* + 5.5 H2(g)", "rev-vdW-DF2": 2.75, "r²SCAN+rVV10": 2.79, "optB88-vdW": 2.72, "RPBE": 3.89, "range": "1.17 eV, 39% of their mean size (0.07 eV without RPBE)", "signs": "agree"}, "in_rev-vdW-DF2": {"bonded": "C to 3 Ir", "bonds_to_the_slab_Å": {"C1–Ir(s)": [2.02, 2.02, 2.02]}, "own_bonds_Å": {"C1–C2": 1.51, "C2–F3": 1.35, "C2–F4": 1.35, "C2–F5": 1.35}, "bader_charge_e": -0.47, "bader_charges_e": {"C1": -0.36, "C2": 1.77, "F3": -0.62, "F4": -0.62, "F5": -0.62}, "work_function_eV": {"clean": 5.75, "with_it": 6.08}, "d_band_centre_of_the_bonded_atoms_when_clean_eV": -2.13, "largest_move_of_a_slab_atom_Å": 0.1, "wavenumbers_cm-1": "35 58 59 204 249 250 479 481 617 621 673 919 1069 1070 1177", "poses_and_their_eV_above_it_on_the_structures_mesh": [["C to 3 Ir", 0.0], ["C to 3 Ir", 0.08]], "structure_Å": "C1 0.00 0.00 1.27; C2 0.01 0.00 2.79; F3 1.11 0.62 3.28; F4 0.00 -1.27 3.28; F5 -1.08 0.64 3.28; Ir(s) 1.41 -0.81 0.08; Ir(s) -0.02 1.63 0.08; Ir(s) -1.42 -0.80 0.08"}, "run_times": ["a search for a fragment's poses with the learned potential PET-MAD (101 atoms): 538 s on 16 vCPUs (AMD EPYC).", "relaxations with a learned potential, and not DFT (101 atoms): 22 s on one shared H100.", "rev-vdW-DF2 relaxation of a slab, 4 runs (96 to 101 atoms): 58 to 181 s each on 16 vCPUs (AMD EPYC, Intel Xeon).", "rev-vdW-DF2 single point on a slab, with a search for lower electronic states, 3 runs (96 to 101 atoms): 30 to 671 s each on 16 vCPUs (AMD EPYC).", "r²SCAN+rVV10 single point on a slab, with a search for lower electronic states, 2 runs (96 to 101 atoms): 206 to 772 s each on 16 vCPUs (AMD EPYC, Intel Xeon).", "optB88-vdW single point on a slab, with a search for lower electronic states, 2 runs (96 to 101 atoms): 52 to 128 s each on 16 vCPUs (AMD EPYC, Intel Xeon).", "RPBE single point on a slab, with a search for lower electronic states, 2 runs (96 to 101 atoms): 39 to 80 s each on 16 vCPUs (AMD EPYC).", "rev-vdW-DF2 force constants of an adsorbate by finite differences in the DFT code (101 atoms): 1,343 s on 16 vCPUs (AMD EPYC)."]}